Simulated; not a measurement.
{"formula": "FeAu", "space_group": "P4/mmm", "property": "thermal expansion", "method": {"name": "the quasi-harmonic approximation to first order (Grüneisen's relation), by finite displacements in r²SCAN", "program": "The DFT code for the forces and stresses, with our own scripts for the phonons and their sums", "known_error": "In our test of r²SCAN on 24 metals, mostly elements, which left out unsettled results, the mean coefficient near 300 K was typically 10% from the measured one, and nine in ten were within 27%."}, "notes": ["Wavevectors q are in the reciprocal axes of the conventional cell.", "The values leave out spin–orbit coupling.", "The remaining notes are on the crystal's structure and ground state.", "r²SCAN puts the magnetic metals Cr, Fe and Co too low in energy beside many of their compounds, so one that has been made can seem unstable, most of all where that element is among its competing phases.", "r²SCAN can give a metal moments that are too large, or that the real one lacks, and can choose the wrong order."], "structure": {"cell": {"a": 2.78, "c": 3.899}, "sites": [["Fe", "1a", 0, 0, 0], ["Au", "1d", 0.5, 0.5, 0.5]], "relaxed_in": "r²SCAN", "starting_structure": "a calculated one from the Materials Cloud three-dimensional crystals database, as copied in the data set Massive Atomic Diversity"}, "values": {"mean_linear_expansion_at_300_K_1e-6_per_K": null}, "ground_state": {"method": "r²SCAN", "program": "dft", "energy_above_hull_meV_per_atom": 111, "magnetic_order": "ferromagnetic"}, "notes_on_the_results": {"notes": ["The expansion isn't settled, since its modes vary too much over the zone: a set of wavevectors and a finer one give mean linear coefficients of 15.1 and 15.1 × 10⁻⁶/K, and differ by up to 6.5 along an axis. The numbers that follow may be far off, and aren't counted as results. The phonons are frozen waves at 8 special wavevectors, in supercells of up to 12 atoms, with the crystal pulled and pushed by up to 0.8%. As a check, a set that samples the zone more coarsely (4 special wavevectors, in supercells of up to 8 atoms) gives a mean coefficient of 15.1 × 10⁻⁶/K and a mean Grüneisen parameter of 2.60, both at 300 K. Along an axis the two sets' coefficients differ by up to 6.5 × 10⁻⁶/K. Both sets were chosen from the lattice alone, since none of the learned potentials could guide the choice.", "At 300 K the mean linear coefficient is 15.1 × 10⁻⁶/K: 22.0 across c and 1.4 along c. The mean coefficient is 11.8 at 100 K, 14.5 at 200 K, 15.4 at 400 K, 15.5 at 500 K and 15.7 at 700 K. By 1000 K its length along an axis has changed by over 1.7%, beyond which this first-order theory isn't trusted. At face value, and if the crystal stays solid, it gives 15.8 at 1000 K, 15.9 at 1300 K and an average of 15.6 from 300 to 1000 K, which isn't counted as a result. The modes and the stiffness are kept as at 0 K, so above 300 K a real crystal's coefficient usually rises further than these do.", "At 300 K the coefficient is the mean Grüneisen parameter, 2.61, times the heat capacity, 2.69 J/(K cm³), over three times the bulk modulus, 154.4 GPa by Reuss's bound, all at the volume that zero-point motion gives at 0 K. The first two multiply to the thermal pressure coefficient, by which the pressure rises at fixed volume: 7.02 MPa/K. The full quasi-harmonic approximation, which lets the crystal soften as it swells, gives 17.2 × 10⁻⁶/K, which is no surer. Here the full approximation takes each frequency as a straight line in the strain. In our test on seven cubic crystals, a fifth to a third of its rise over the first-order value came from that simplification.", "The lowest third of the modes, at 65 cm⁻¹ on average and with 90% of their kinetic energy on Au, have a Grüneisen parameter of 2.76, and add 5.4 × 10⁻⁶/K to the mean coefficient. For the middle third (133 cm⁻¹, 60% on Fe) those are 2.52 and 4.8, and for the highest (184 cm⁻¹, 80% on Fe) 2.65 and 4.9. In the coarser set of wavevectors the parameters differ from these by up to 0.03, and the frequencies by up to 4%. The electrons add 0.1 × 10⁻⁶/K to the mean coefficient. No mode at these wavevectors has a negative Grüneisen parameter.", "If the cell were held, the thermal pressure would grow by 7.52 across c and 6.02 along c, in MPa/K. The compliances that turn that into strain, at the volume of 0 K, are S₁₁ + S₁₂ = 6.07, S₁₃ = −3.91 and S₃₃ = 10.0 per TPa.", "Zero-point motion changes the static crystal's volume by +0.42%, and warming to 300 K by a further +1.04%, which makes 15.28 Å³ per atom. That takes the bulk modulus from the static crystal's 157.2 GPa to 147.4. The heat capacity at 300 K is 24.5 J/(K·mol of atoms) at constant volume, and 25.3 at constant pressure. Of each, 0.4 is the electrons'.", "The calculated modes' frequencies follow, in cm⁻¹ at the volume of 0 K, with each one's Grüneisen parameter under an even pressure in brackets. At q = (1/6, 0, 0), which stands for 7.4% of the zone: 29 (1.89), 42 (2.88), 77 (2.40), 136 (2.41), 141 (2.82), 202 (2.51). At q = (1/6, 0, 1/3), which stands for 14.8% of the zone: 54 (2.71), 61 (2.04), 92 (2.69), 133 (2.33), 150 (2.65), 211 (2.30). At X, which stands for 3.7% of the zone: 55 (2.23), 73 (3.70), 144 (2.02), 148 (3.70), 162 (2.35), 200 (2.36). At q = (1/2, 0, 1/3), which stands for 7.4% of the zone: 43 (3.56), 60 (2.06), 124 (2.34), 137 (2.18), 161 (3.31), 213 (2.44). At q = (1/3, 1/6, 0), which stands for 14.8% of the zone: 68 (3.30), 69 (2.86), 127 (2.36), 155 (2.71), 160 (2.78), 199 (2.40). At q = (1/3, 1/6, 1/3), which stands for 29.6% of the zone: 59 (2.66), 79 (2.66), 120 (2.33), 144 (2.46), 161 (3.10), 210 (2.36). At q = (1/2, 1/3, 0), which stands for 7.4% of the zone: 65 (3.89), 103 (2.75), 122 (2.59), 170 (2.92), 181 (2.59), 189 (2.43). At q = (1/2, 1/3, 1/3), which stands for 14.8% of the zone: 64 (3.25), 118 (2.71), 132 (2.64), 158 (3.11), 163 (2.67), 207 (2.28).", "In DFT the crystal has no imaginary mode at the wavevectors that were calculated for these numbers, at the volume that it has at rest. The electrons are smeared by 0.25 eV, which can hide an instability that comes from states near the Fermi level. But in the learned potential PET-OMat, which relaxes the structure in place of DFT, the crystal has an imaginary mode of 61i cm⁻¹ at rest or under a slight strain. None of the distortions that DFT tried, which a separate search in learned potentials chose and which were frozen in with nothing relaxed, lowers its energy by as much as 0.3 meV per atom. If it has a very soft mode after all, so few wavevectors miss what that adds. In a metal the axes are much less sure than their mean. Left out are defects, melting and other changes of phase, and any anharmonicity beyond the modes' shift with strain. The spins are held in their order of 0 K at every temperature, so the change of volume as that order is lost, as in Invar, is left out too, as is their heat capacity. Heat's excitation of an ion's low-lying d or f levels isn't calculated, so where such levels are unequally filled the axes can be far off.", "A separate calculation of its harmonic spectrum, by frozen waves, found no imaginary mode at its own wavevectors."]}, "run_times": {"this_property": ["The learned potential PET-OMat, relaxation, and quasi-harmonic phonons in supercells (2-atom unit cell): 19 s on 4 vCPUs (Intel Xeon).", "The learned potential PET-OMat, search for soft phonons and shears in small supercells, with nothing relaxed (2-atom unit cell, 23 irreducible q-points): 16 s on 4 vCPUs (Intel Xeon).", "The learned potential PET-MAD, search for soft phonons and shears in small supercells, with nothing relaxed (2-atom unit cell, 23 irreducible q-points): 27 s on 4 vCPUs (Intel Xeon).", "r²SCAN single point, 71 runs (spin-polarised): from 20 s (8 atoms, 972 k-points) to 83 s (12 atoms, 168 k-points) on 16 vCPUs, summing to 54 min.", "r²SCAN single point, 17 runs (spin-polarised): from 36 s (2 atoms, 6,936 k-points) to 47 s (4 atoms, 420 k-points) on 4 vCPUs (Intel Xeon), summing to 11 min.", "Together these used 15 vCPU-hours."]}}